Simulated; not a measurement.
{"formula": "Zr2TaTe6", "space_group": "C2/m", "property": "electric field gradients and quadrupole couplings", "method": {"name": "r²SCAN+rVV10", "program": "dft", "known_error": "In our tests on 74 crystals, 83 quadrupole couplings of various elements lay typically 10% from the measured ones, and within 25% four times in five, though small ones can be far off."}, "notes": ["The gradients are for atoms at rest. Vzz is the tensor's principal value of largest size. A coupling is the size of eQVzz/h, for the isotope's tabulated quadrupole moment Q (Stone, IAEA, INDC(NDS)-0833, 2021). A site's number counts its element's sites in the structure's order.", "Spin–orbit coupling is left out, which can move the gradients at and beside Ta and Te. In our tests it moved some heavy elements' by next to nothing, and Bi's in Bi₂Se₃ by over half."], "caution": "Some of these results are doubtful; see the notes after them.", "values": {"sites": {"Zr": {"Vzz_1e21_V_per_m2": -5.26, "asymmetry": 0.2, "isotope": "91Zr", "quadrupole_coupling_size_MHz": 22.4, "highest_NQR_line_MHz": 6.66}, "Ta": {"Vzz_1e21_V_per_m2": -17.0, "asymmetry": 0.44, "Vzz_axis": "at 49° to its shortest bond (to Te)", "isotope": "181Ta", "quadrupole_coupling_size_MHz": 1306, "highest_NQR_line_MHz": 274}, "Te1": {"Vzz_1e21_V_per_m2": 5.89, "asymmetry": 0.98}, "Te2": {"Vzz_1e21_V_per_m2": -2.65, "asymmetry": 0.58}, "Te3": {"Vzz_1e21_V_per_m2": -7.79, "asymmetry": 0.92}}}, "structure": {"cell": {"a": 15.186, "b": 3.877, "c": 9.548, "beta": 108.9}, "sites": [["Zr", "4i", 0.3343, 0, 0.6683], ["Ta", "2a", 0, 0, 0], ["Te", "4i", 0.02, 0, 0.3032], ["Te", "4i", 0.311, 0, 0.3547], ["Te", "4i", 0.3619, 0, 0.9819]], "relaxed_in": "r²SCAN+rVV10", "starting_structure": "a calculated one from the Alexandria database"}, "ground_state": {"method": "r²SCAN+rVV10", "program": "dft", "energy_above_hull_meV_per_atom": 29, "magnetic_order": "none"}, "notes_on_the_results": {"notes": ["By Löwdin's projections, Ta's d orbitals hold 3.93 electrons, and dxy + dx²−y² − (dxz + dyz)/2 − dz² is −0.12, with z along the axis of Vzz. These counts move charge from anions to cations, so they compare only between sites with like neighbours, and to about 0.03 electron. A positive imbalance makes Vzz more positive, but uneven p orbitals, which aren't counted, often outweigh it.", "At Zr, Te1, Te2 and Te3, a coarser mesh of k-points may change the gradient by up to a quarter, or by 0.04 × 10²¹ V/m² where it is small.", "Where the asymmetry is near 1, Vzz's sign and axis say little."]}, "run_times": {"this_property": ["r²SCAN+rVV10 single point with electric field gradients, 2 runs (9 atoms): 25 s (875 k-points) and 38 s (1,617 k-points) on 16 vCPUs (AMD EPYC).", "r²SCAN+rVV10 single point (9 atoms, 392 k-points): 21 s on 16 vCPUs (AMD EPYC).", "Together these used 22 vCPU-minutes."]}}